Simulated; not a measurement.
{"formula": "YbNiGa2", "space_group": "Cmcm", "property": "electric field gradients and quadrupole couplings", "method": {"name": "r²SCAN", "program": "our DFT code", "known_error": "In our tests on 74 crystals, 83 quadrupole couplings of various elements lay typically 10% from the measured ones, and within 25% four times in five, though small ones can be far off."}, "notes": ["The gradients are for atoms at rest. Vzz is the tensor's principal value of largest size. A coupling is the size of eQVzz/h, for the isotope's tabulated quadrupole moment Q (Stone, IAEA, INDC(NDS)-0833, 2021).", "Spin–orbit coupling is left out, which can move the gradients at and beside Yb. In our tests it moved some heavy elements' by next to nothing, and Bi's in Bi₂Se₃ by over half.", "The gradient at Ni is less sure than the known error says. In our repeats of gradients over 0.3 × 10²¹ V/m² that passed our other checks, our DFT code's and VASP's sizes differed by over a quarter at 17 of 48 sites of Ni and 12 of 44 of Ir, against 4% of all others.", "The remaining notes are on the crystal's structure and ground state.", "One compound that might be among its lowest competing phases, Yb₂Ni₅Ga₅ (structure by analogy, space group Pm, with 36 atoms in its primitive cell), went uncalculated, so the energy above the hull may be too low.", "r²SCAN binds trivalent Yb too weakly, by about 0.6 eV for each Yb atom beyond its usual error, and divalent YbCl₂ by 0.4, in our tests against measurement. It also puts Yb's filled 4f levels too high, which narrows the gap of a compound of divalent Yb or closes it."], "caution": "Some of these results are doubtful; see the notes after them.", "structure": {"cell": {"a": 4.004, "b": 10.097, "c": 6.781}, "sites": [["Yb", "4c", 0, 0.0611, 0.25], ["Ni", "4c", 0, 0.7842, 0.25], ["Ga", "8f", 0, 0.3451, 0.0552]], "relaxed_in": "r²SCAN", "starting_structure": "a calculated one from the Materials Project"}, "values": {"sites": {"Yb": {"Vzz_1e21_V_per_m2": null}, "Ni": {"Vzz_1e21_V_per_m2": -2.03, "asymmetry": 0.14, "isotope": "61Ni", "quadrupole_coupling_size_MHz": 7.95, "highest_NQR_line_MHz": 3.99}, "Ga": {"Vzz_1e21_V_per_m2": 6.65, "asymmetry": 0.2, "Vzz_axis": "along b", "isotope": "69Ga", "quadrupole_coupling_size_MHz": 27.5, "highest_NQR_line_MHz": 13.8}}}, "ground_state": {"method": "r²SCAN", "program": "our DFT code", "energy_above_hull_meV_per_atom": 0, "magnetic_order": "none"}, "notes_on_the_results": {"notes": ["In 10²¹ V/m², Vzz comes out as −11.2 (asymmetry 0.90) at Yb. That isn't given as a value, since the f shell may be partly filled, and this calculation can't be relied on for which of its orbitals are filled.", "By Löwdin's projections, Ga's p orbital along the axis of Vzz holds 0.69 electrons, and the two across it 0.79 each on average. These counts move charge from anions to cations, so they compare only between sites with like neighbours, and to about 0.03 electron. In our tests an imbalance of under 0.2 electron followed the gradient poorly.", "At Ni, a coarser mesh of k-points may change the gradient by up to a quarter, or by 0.04 × 10²¹ V/m² where it is small.", "Where the asymmetry is near 1, Vzz's sign and axis say little.", "The remaining notes are on the crystal's structure and ground state.", "Learned potentials relaxed some other structures of this formula and put them higher, and DFT didn't calculate them, so one may still be lower.", "Spin–orbit coupling takes the ground state's density of states at the Fermi level from 0.90 to 1.93 per eV per atom. So large a change may come from a sharp peak, and is then unreliable."]}, "run_times": {"this_property": ["Our DFT code, r²SCAN single point with electric field gradients, 2 runs (8 atoms): 27 s (1,344 k-points) and 47 s (2,880 k-points) on 16 vCPUs (AMD EPYC).", "Our DFT code, r²SCAN single point (8 atoms, 640 k-points): 63 s on 4 vCPUs (AMD EPYC).", "Together these used 24 vCPU-minutes."]}}